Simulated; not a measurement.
{"formula": "Tl2PbHgCl4", "space_group": "C2/m", "property": "refractive index and optical absorption", "method": {"name": "r²SCAN+rVV10 by independent particles, moved to HSE06's gap, without excitons, local fields, phonons or spin–orbit coupling", "program": "dft", "known_error": "In our tests on 54 crystals with direct gaps over 1.2 eV, it missed the refractive index measured below the gap by 3% on average, while Abbe numbers were about a quarter too high, and absorption near the edge was often only half the measured."}, "notes": ["If p, d or f levels of Tl, Pb and Hg form a band edge, spin–orbit coupling mixes them, which can shrink the spread between polarisations.", "The onsets share the error of HSE06's gap. In our tests on ten halides of Tl or Pb, HSE06 without spin–orbit coupling missed the measured gap by 0.3 eV on average, either way.", "If this is a halide perovskite, its gap with the coupling is far too narrow: in our tests by 0.5 eV with germanium, and in static cubic cells by 1.1 to 2.1 with tin and 1.5 with lead.", "Coordinates of k are in the reciprocal axes of the conventional cell.", "The remaining notes are on the crystal's structure and ground state.", "Without spin–orbit coupling, the gap in r²SCAN+rVV10 of a halide of Tl or Pb is typically about 10% too narrow.", "With spin–orbit coupling a gap in r²SCAN+rVV10 is usually too narrow, so it needn't be nearer the real one than the gap without."], "caution": "Some of these results are doubtful; see the notes after them.", "structure": {"cell": {"a": 12.829, "b": 4.393, "c": 8.941, "beta": 110.38}, "sites": [["Tl", "4i", 0.1924, 0, 0.7017], ["Pb", "2a", 0, 0, 0], ["Hg", "2d", 0, 0.5, 0.5], ["Cl", "4i", 0.1491, 0, 0.3241], ["Cl", "4i", 0.3725, 0, 0.0634]], "relaxed_in": "r²SCAN+rVV10", "starting_structure": "a calculated one from the Alexandria database"}, "values": {"refractive_index_at_long_wavelengths": 2.29, "electronic_permittivity": 5.22, "refractive_index_at_589_nm": 2.43, "refractive_index_at_589_nm_by_polarisation": {"at 24° from c": 2.28, "at 44° from a": 2.5, "along b": 2.51}, "birefringence_at_long_wavelengths": 0.164, "birefringence_at_589_nm": 0.224, "abbe_number": null, "onset_of_direct_absorption_at_1_per_μm_eV": 3.09, "onset_above_band_gap_eV": 0.86, "onset_of_direct_absorption_at_10_per_μm_eV": 3.48, "direct_absorption_at_589_nm_per_μm": 0, "efficiency_of_an_ideal_solar_cell_0.5_μm_thick_by_direct_absorption_percent": 2.4}, "ground_state": {"method": "r²SCAN+rVV10", "program": "dft", "energy_above_hull_meV_per_atom": 52, "magnetic_order": "none"}, "notes_on_the_results": {"notes": ["Every transition is moved up by 0.40 eV, which makes the least direct gap 3.07 eV, as in HSE06. The band gap in HSE06 is 2.24 eV, and without phonons nothing is absorbed between the two.", "The transition across r²SCAN+rVV10's least direct gap, at the zone-boundary point k = (0.5, 0.5, −0.5), is allowed: its Kane energy 2|p|²/m is 2.38 eV, as a mean over polarisations.", "Some polarisation reaches 1 per μm at 3.07 eV, and at 3.23 eV all of them do, a spread of 0.15 eV. The first polarisation lies along b and the last at 13° from c, 90° apart.", "Up to 10 eV, the mean ε₂, smoothed by 0.1 eV, has peaks of 7.5 at 5.8 eV and 6.7 at 6.8 eV.", "The mean index rises by 0.1329 from 656 to 486 nm, for an Abbe number of 10.8, which doesn't count, since with phonons the crystal would absorb some of that light across its indirect gap.", "Sunlight (AM1.5G) offers 10.0 mA/cm² above the band gap of 2.24 eV, of which a film 500 nm thick on a mirror, with no reflection at its front, absorbs 1.4 by direct transitions. With only the radiative loss of a perfect absorber with that gap, a film's efficiency would be 2.4%. With so indirect a gap a real film also absorbs with a phonon's help, as silicon does, and could be far more efficient.", "Spin–orbit coupling, which is left out, narrows the least direct gap by 0.36 eV, and may move the onsets by as much. A solar cell's efficiency could be far from this one."]}, "run_times": {"this_property": ["HSE06 single point with band energies (8 atoms, 36 k-points, bands at 3 k-points): 19 s on 16 vCPUs (Intel Xeon).", "r²SCAN+rVV10 single point with independent-particle optics (8 atoms, 100 k-points, 86 bands, k·p interpolation between the k-points): 29 s on 4 vCPUs (AMD EPYC).", "r²SCAN+rVV10 single point with independent-particle optics (8 atoms, 100 k-points, 1 k-point for the optics, 18 empty bands): 18 s on 4 vCPUs (AMD EPYC).", "Together these used 8.2 vCPU-minutes."]}}